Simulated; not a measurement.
{"formula": "Sr2TmSbO6", "space_group": "P2_1/c", "property": "lattice thermal conductivity", "of": {"temperature_K": 600}, "method": {"name": "the phonons' Boltzmann equation with three-phonon, four-phonon and isotope scattering, and wave-like tunnelling between branches, on forces from r²SCAN", "program": "Our DFT code, phono3py 4.13 and FourPhonon 1.3, with our own scripts for the force constants", "known_error": "In our test of r²SCAN near 300 K on 7 crystals with such strongly damped phonons, it was typically a factor of 1.4 from the measured value, and mostly too low."}, "notes": ["The crystal is taken as perfectly ordered, and any mixing of its elements on one kind of site, as in a solid solution, would usually lower the conductivity, and greatly if their masses differ widely.", "The conductivity is a mean over directions, for the perfect lattice as it is at 0 K, whether or not that survives to this temperature.", "The force constants were fitted to the forces in 70 randomly displaced supercells, with Born charges found by perturbation theory in our DFT code with r²SCAN.", "The strongest bonds set the cubic forces' share, which says little of a loosely held atom.", "The carriers' medians are weighted by the heat that each mode carries, and that of the free path needn't be the product of the other two. These medians follow whichever modes still carry the heat, so more scattering can raise them.", "Branches are counted from the lowest at each wavevector.", "The phonons' mesh has 405 wavevectors, and a listed mode's share of the heat is that of all its equivalent wavevectors together. The modes nearest Γ also stand for the longer waves that the mesh misses, so their shares, and those of the lowest frequencies, depend on the mesh. The four-phonon rates are sampled at random, so the lifetime and share of a mode that is scattered mostly that way can be far off.", "Tunnelling between branches is in the conductivity, and is left out of the shares of the heat and of the medians.", "The 4f levels of Tm, which scatter phonons and hold heat in a real crystal, are left out.", "Wavevectors q are in the reciprocal axes of the conventional cell.", "Our tests of these vibrations against measurement had no crystal with a partly filled 4f shell in the core.", "The values leave out spin–orbit coupling.", "The remaining notes are on the crystal's structure and ground state.", "Tm is calculated as trivalent, with its 4f electrons held in the core, so their moment and levels are left out. Its PAW file is pslibrary's, regenerated with an added f projector that was set by agreement with VASP.", "Tm's empty 4f level may really lie below the conduction band, and narrow the gap.", "The gap in r²SCAN is usually too narrow, unless a real 4f level lies inside it.", "The ground state's values with spin–orbit coupling are our DFT code's without it, plus the changes that VASP finds in r²SCAN, since our DFT code can't add it with our PAW files that hold 4f electrons in the core."], "caution": "Some of these results are doubtful; see the notes after them.", "structure": {"cell": {"a": 5.784, "b": 5.813, "c": 10.011, "beta": 125.12}, "sites": [["Sr", "4e", 0.2569, 0.0285, 0.7505], ["Tm", "2a", 0, 0, 0], ["Sb", "2d", 0.5, 0, 0.5], ["O", "4e", 0.1926, 0.016, 0.2626], ["O", "4e", 0.2664, 0.7059, 0.0363], ["O", "4e", 0.3343, 0.2286, 0.0377]], "relaxed_in": "r²SCAN", "starting_structure": "a calculated one from the Open Quantum Materials Database"}, "values": {"conductivity_W_per_m_K": 2.0, "conductivity_by_axis_W_per_m_K": {"a": 2.0, "b": 2.0, "c": 2.0}, "principal_conductivities_W_per_m_K": [2.0, 2.0, 2.1], "isotopically_pure_conductivity_W_per_m_K": 2.0, "conductivity_in_100_nm_grains_W_per_m_K": 1.7, "conductivity_by_axis_within_one_100_nm_grain_W_per_m_K": {"a": 1.7, "b": 1.7, "c": 1.7}, "frequency_below_which_heat_is_carried_in_100_nm_grains_cm-1": {"50%": 63, "90%": 236}, "percent_of_heat_by_the_lowest_three_branches_in_100_nm_grains": 62, "lattice_thermal_diffusivity_mm2_per_s": 0.72, "isochoric_heat_capacity_MJ_per_m3_K": 2.83, "heat_carriers": {"median_free_path_nm": 14, "median_speed_km_per_s": 2.9, "median_lifetime_ps": 4.5, "percent_of_heat_capacity_that_carries_half_the_heat": 0.43}, "frequency_below_which_heat_is_carried_cm-1": {"50%": 59, "90%": 200}, "percent_of_heat_by_frequency_cm-1": {"0 to 50": 41, "50 to 100": 32, "100 to 150": 11, "150 to 200": 6, "200 to 250": 2, "250 to 300": 1, "300 to 350": 1, "350 to 400": 2, "over 400": 4}, "percent_of_heat_by_branch": {"1": 24, "2": 21, "3": 24, "4": 1, "5": 2, "6": 0, "7 to 60": 27}, "modes_that_carry_the_most_heat": [{"branch": 3, "at": "q = (0, 1/9, 0)", "equivalent_wavevectors": 2, "frequency_cm-1": 38, "speed_km_per_s": 5.8, "lifetime_ps": 13, "percent_of_heat": 3.7}, {"branch": 3, "at": "q = (1/9, 0, 0)", "equivalent_wavevectors": 2, "frequency_cm-1": 47, "speed_km_per_s": 5.8, "lifetime_ps": 10, "percent_of_heat": 3.3}, {"branch": 3, "at": "q = (0, 1/9, 1/5)", "equivalent_wavevectors": 4, "frequency_cm-1": 63, "speed_km_per_s": 5.8, "lifetime_ps": 6.2, "percent_of_heat": 3.3}, {"branch": 3, "at": "q = (1/9, 0, −1/5)", "equivalent_wavevectors": 2, "frequency_cm-1": 45, "speed_km_per_s": 5.9, "lifetime_ps": 9.8, "percent_of_heat": 3.1}, {"branch": 3, "at": "q = (1/9, 1/9, −1/5)", "equivalent_wavevectors": 4, "frequency_cm-1": 59, "speed_km_per_s": 5.8, "lifetime_ps": 5.4, "percent_of_heat": 2.8}, {"branch": 3, "at": "q = (0, 0, 1/5)", "equivalent_wavevectors": 2, "frequency_cm-1": 52, "speed_km_per_s": 6.1, "lifetime_ps": 6.9, "percent_of_heat": 2.5}, {"branch": 1, "at": "q = (0, 1/9, 0)", "equivalent_wavevectors": 2, "frequency_cm-1": 22, "speed_km_per_s": 3.4, "lifetime_ps": 26, "percent_of_heat": 2.4}, {"branch": 3, "at": "q = (1/9, 1/9, 0)", "equivalent_wavevectors": 4, "frequency_cm-1": 62, "speed_km_per_s": 5.8, "lifetime_ps": 4.6, "percent_of_heat": 2.4}], "heat_capacity_weighted_anharmonic_linewidth_percent_of_frequency": 5.5, "cubic_forces_at_classical_thermal_displacements_percent_of_harmonic": 20, "four_phonon_percent_of_heat_carrying_phonons_scattering": 16, "tunnelling_percent_of_conductivity": 27}, "ground_state": {"method": "r²SCAN", "program": "our DFT code", "energy_above_hull_meV_per_atom": 0, "magnetic_order_without_4f_moments": "none"}, "notes_on_the_results": {"notes": ["The direction of the lowest principal value lies 24° from a.", "The conductivity would be 15% higher without four-phonon scattering, and unchanged in the relaxation-time approximation.", "Our own correction for the longest sound waves, which phono3py's mesh samples poorly, gives 13% of the conductivity.", "The grains' walls are taken to scatter every phonon. The conductivity in grains includes 0.55 W/(m K) of tunnelling, which was calculated again with the walls' scattering added to the modes' widths. The values by axis within one grain include tunnelling.", "Tunnelling isn't calculated again for the mean values without four-phonon scattering and with one isotope of each element, but is held at 0.55 W/(m K).", "By the fitted force constants, the lowest optical mode at Γ is 90 cm⁻¹, with 46% of its kinetic energy on Sr, 32% on Tm, 11% on O and 10% on Sb; and the lowest mode of the waves that double the cell, at q = (0, 0, 1/2), is 62 cm⁻¹, with 38% of its kinetic energy on Sr, 31% on Tm, 16% on Sb and 14% on O. A mode can be low because its atoms are heavy, so these shares needn't show which atom is held most loosely.", "At 600 K its phonons are strongly damped. Heat then also shifts their frequencies, which is left out, and can change the value by a third or more.", "A separate calculation of its harmonic spectrum, by frozen waves, found no imaginary mode at its own wavevectors.", "The remaining notes are on the crystal's structure and ground state.", "Learned potentials relaxed some other structures of this formula and put them higher, and DFT didn't calculate them, so one may still be lower."]}, "run_times": {"this_property": ["Drawing of randomly displaced supercells: 2 s on 4 vCPUs (AMD EPYC).", "Our DFT code, r²SCAN single point, 74 runs: from 7 s (80 atoms, 4 k-points) to 36 s (100 atoms, 9 k-points) on 16 vCPUs (AMD EPYC), summing to 19 min.", "Our DFT code, r²SCAN DFPT permittivity and Born charges with their ground state (20 atoms, 36 k-points, 144-point k-mesh for the field's response in a reduced basis): 2.7 min on 16 vCPUs (AMD EPYC).", "phono3py and FourPhonon, phonon Boltzmann transport with three-phonon scattering and randomly sampled four-phonon processes, after a fit of force constants to given forces (20 atoms, 405 three-phonon q-points): 7.5 min on 16 vCPUs (AMD EPYC).", "Together these used 7.8 vCPU-hours."]}}